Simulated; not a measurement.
{"formula": "BiSc6S4", "space_group": "Cmcm", "property": "plasma frequency and Fermi velocity", "method": {"name": "r²SCAN", "program": "The DFT code and BoltzTraP2 26.3.1", "known_error": "In our tests on 28 metals, its plasma frequencies missed the measured ones by 13% in the median and were mostly too high, most of all in the magnets Fe and FeSn, at 1.7 and 2.6 times the measured."}, "notes": ["BoltzTraP2 interpolated the bands from 258 irreducible k-points. The sums over the Fermi surface are at 300 K, without spin–orbit coupling. The plasma frequency is Drude's, unscreened. All electrons are taken to have one mean free path λ, which isn't calculated. Correlations that make electrons heavier are left out."], "structure": {"cell": {"a": 3.808, "b": 12.109, "c": 18.783}, "sites": [["Bi", "4c", 0, 0.1655, 0.25], ["Sc", "4a", 0, 0, 0], ["Sc", "4c", 0, 0.8523, 0.25], ["Sc", "8f", 0, 0.274, 0.0825], ["Sc", "8f", 0, 0.4644, 0.6578], ["S", "8f", 0, 0.0942, 0.6218], ["S", "8f", 0, 0.3625, 0.5414]], "relaxed_in": "r²SCAN", "starting_structure": "a calculated one from the Alexandria database"}, "values": {"plasma_frequency_eV": 2.46, "rms_fermi_velocity_1e5_m_per_s": 3.11, "resistivity_times_mean_free_path_1e-16_ohm_m2": 27.8, "lowest_plasma_frequency_eV": 1.86, "highest_plasma_frequency_eV": 3.05, "resistivity_times_mean_free_path_along_best_axis_1e-16_ohm_m2": 19.4, "resistivity_times_mean_free_path_along_worst_axis_1e-16_ohm_m2": 43.2}, "ground_state": {"method": "r²SCAN", "program": "dft", "energy_above_hull_meV_per_atom": 17, "magnetic_order": "none"}, "notes_on_the_results": {"notes": ["The plasma frequency is 3.05 eV along a, 2.33 along c and 1.86 along b, with a root mean square of 2.46. On their own k-mesh, these sums have 0.47 states per eV and atom at the Fermi level.", "The resistivity times λ is 19.4 × 10⁻¹⁶ Ω m² along a, 30.3 along c and 43.2 along b, with a harmonic mean of 27.8."]}, "run_times": {"this_property": ["r²SCAN single point with band energies, 5 runs (22 atoms, 120 k-points): from 20 s (bands at 50 k-points) to 72 s (bands at 320 k-points) on 16 vCPUs (AMD EPYC), summing to 3.9 min.", "BoltzTraP2, band interpolation and Boltzmann transport, 3 runs (22 atoms): from 2 s (11 bands, 50 irreducible k-points) to 3 s (12 bands, 258 irreducible k-points) on 4 vCPUs (Intel Xeon), summing to 7 s.", "Together these used 62 vCPU-minutes."]}}